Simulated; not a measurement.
{"formula": "Bi2Fe4O9", "space_group": "Pbam", "property": "relaxed structure and ground state", "method": {"name": "optB88-vdW", "program": "VASP 6.6.1", "in_general": "The crystal is relaxed with density functional theory in VASP, a plane-wave PAW code, using optB88-vdW, a nonlocal van der Waals functional, with spin. DFT starts from a learned potential's guess (PET-MAD or PET-OMat) where that lies near the starting structure, and from the starting structure too where the guess goes far. A few collinear magnetic orders are tried wherever a moment survives, and the relaxation keeps the starting symmetry unless such an order lowers it. All this is at 0 K, for perfectly ordered crystals, without zero-point energy, spin–orbit coupling or a Hubbard U. VASP gives the energies, forces and stresses, and our own optimiser moves the atoms and the cell, with the stress corrected for the finite cutoff.", "caveats": ["Spin–orbit coupling, which is left out, may narrow or close this gap. In our tests on 266 insulators with bismuth, pooled over methods from PBE and r²SCAN to hybrids and G₀W₀, it took 0.45 eV off the gap in the median, and up to 1.7.", "This functional's exchange is a GGA's, which makes a magnetic insulator's gap far too narrow, or closes it. In our test rev-vdW-DF2 gave NiCl₂ 1.0 eV, where HSE06 gave 4.2."]}, "notes": ["This functional's exchange is a GGA's, which makes a magnetic insulator's gap far too narrow, or closes it. In our test rev-vdW-DF2 gave NiCl₂ 1.0 eV, where HSE06 gave 4.2."], "caution": "Some of these results are doubtful; see the notes after them.", "values": {"volume_Å3_per_atom": 13.62, "density_g_per_cm3": 6.38, "formation_energy_eV_per_atom": -1.454, "band_gap_eV": 0.62, "least_direct_gap_eV": 0.64, "magnetic_order": "antiferromagnetic", "net_spin_moment_μB_per_formula_unit": 0.0, "largest_atomic_spin_moment_μB": 3.51}, "structure": {"cell": {"a": 7.937, "b": 8.542, "c": 6.027}, "sites": [["Bi", "4g", 0.1762, 0.3218, 0], ["Fe", "4e", 0, 0, 0.2615], ["Fe", "4h", 0.1459, 0.6614, 0.5], ["O", "2d", 0, 0.5, 0.5], ["O", "4g", 0.1541, 0.065, 0], ["O", "4h", 0.1391, 0.0888, 0.5], ["O", "8i", 0.1241, 0.792, 0.2436]], "relaxed_in": "optB88-vdW", "starting_structure": "a measured one from the Crystallography Open Database", "before_relaxation": {"space_group": "Pbam", "cell": {"a": 7.905, "b": 8.428, "c": 6.005}, "sites": [["Bi", "4g", 0.1761, 0.3285, 0], ["Fe", "4e", 0, 0, 0.257], ["Fe", "4h", 0.149, 0.666, 0.5], ["O", "2d", 0, 0.5, 0.5], ["O", "4g", 0.143, 0.085, 0], ["O", "4h", 0.137, 0.082, 0.5], ["O", "8i", 0.127, 0.802, 0.243]]}}, "measured": ["Measured at an unlisted temperature: a = 7.905 Å, b = 8.428 Å and c = 6.005 Å (Niizeki and Wachi, Zeitschrift für Kristallographie 127, 173, 1968; COD 9008148). The relaxed volume is 2.1% larger. In the measured cell, the relaxed fractional coordinates put every atom within 0.19 Å of its measured place."], "notes_on_the_results": {"notes": ["Relaxed Bi₂Fe₄O₉: space group Pbam, 30 atoms in the primitive cell, 13.62 Å³ per atom, 6.38 g/cm³", "Neighbours: Bi has 6 O (3 at 2.18 to 2.20, 1 at 2.48 and 2 at 2.96 Å). Fe1 has 6 O (2 at 1.96, 2 at 2.03 and 2 at 2.07 Å) [FeO₆ octahedron, angles 81 to 97°]. Fe2 has 4 O (1 at 1.80, 1 at 1.82 and 2 at 1.91 Å) [FeO₄ tetrahedron, angles 107 to 113°]. O1 has 2 Fe at 1.80 Å (180° apart). O2 has 2 Fe at 2.07 Å and 2 Bi at 2.20 and 2.48 Å. O3 has 3 Fe (1 at 1.82 and 2 at 1.96 Å). O4 has 2 Fe at 1.91 and 2.03 Å and 2 Bi at 2.18 and 2.96 Å. The shortest Fe–Fe distance is 2.88 Å and Bi–Fe 3.38 Å.", "DFT ends in this structure both from the starting structure and from a learned potential's guess.", "Formation energy: −1.454 eV per atom, from rhombohedral Bi (space group R-3m), ferromagnetic bcc Fe (space group Im-3m) and O₂ molecules.", "Magnetism: antiferromagnetic, with no net moment. Spins are parallel out to 2.88 Å, and opposed in all of the Fe1–Fe1 pairs at 3.15 Å and in 3/4 of the Fe1–Fe2 pairs at 3.44 Å. The pairs that O bridges at over 140° are Fe–O–Fe at 3.60 Å (180°), all opposed. The moments within atomic spheres, whose radii are about 0.4 of each atom's shortest bond and so grow with it, are Fe1 ±3.51; Fe2 ±3.22 and ±3.10; O3 ±0.05; O4 ±0.18 and 0.00 μB.", "This is the lowest state found from 45 collinear starts. On one structure close to the final one, rougher runs with fewer k-points give the states these energies in meV per Fe, by the share of pairs that are opposed: this order (none of Fe1–Fe1 at 2.88 Å, all at 3.15 Å, 3/4 of Fe1–Fe2 at 3.44 Å and all of Fe2–Fe2 at 3.60 Å), −463; none of Fe1–Fe1 at 2.88 Å, none at 3.15 Å, 3/4 of Fe1–Fe2 at 3.44 Å and all of Fe2–Fe2 at 3.60 Å, −446; half of Fe1–Fe1 at 2.88 Å, half at 3.15 Å, 3/4 of Fe1–Fe2 at 3.44 Å and all of Fe2–Fe2 at 3.60 Å, −435; parallel, 0. With each relaxed and with the full k-points, this state lies 224 meV per Fe below parallel spins. The list leaves out further states, from −409 up. In the list, the state at 0 is a metal.", "Parallel spins stay a metal, where this order has a gap. They may have missed a filling of the orbitals that would give them one too, so the difference between the two may not be a coupling of the spins, and isn't counted as one.", "This order shifts atoms by up to 0.05 Å, which is averaged out in the structure above. Before that averaging, Fe1 has 6 O at 1.96 to 2.09 Å.", "Band gap (optB88-vdW): 0.62 eV, indirect. The least direct gap is 0.64 eV. That is in the zone of the magnetic cell, which is twice as large as the crystal's primitive cell and folds its bands. Spin–orbit coupling, which is left out, may narrow or close this gap. In our tests on 266 insulators with bismuth, pooled over methods from PBE and r²SCAN to hybrids and G₀W₀, it took 0.45 eV off the gap in the median, and up to 1.7."], "on_the_method": {"caveats": ["Parallel spins stay a metal, where this order has a gap. They may have missed a filling of the orbitals that would give them one too, so the difference between the two may not be a coupling of the spins, and isn't counted as one."]}}, "run_times": {"this_calculation": ["The learned potential PET-OMat, first guess at the structure, which DFT may not use (30 atoms): 10 s on 4 vCPUs (AMD EPYC).", "VASP, optB88-vdW single point, 62 runs: from 3.7 min (30 atoms, 54 k-points, light settings) to 7.3 h (60 atoms, 24 k-points, spin-polarised, light settings) on 32 vCPUs, summing to 33 h.", "The learned potential PET-OMat, finite-difference Hessian to precondition DFT's relaxation, 11 runs: from 11 s (30 atoms) to 22 s (60 atoms) on 4 vCPUs, summing to 3.0 min.", "VASP, optB88-vdW relaxation, 11 runs (spin-polarised): from 57 min (30 atoms, 54 k-points, 8 steps) to 4.4 h (60 atoms, 24 k-points, 10 steps) on 32 vCPUs, summing to 23 h.", "VASP, optB88-vdW single point with band energies (60 atoms, 24 k-points, bands at 64 k-points, spin-polarised): 5.3 h on 32 vCPUs (AMD EPYC).", "Together these used 1971 vCPU-hours."]}}